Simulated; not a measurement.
{"formula": "LaPdBi", "space_group": "P6_3mc", "property": "band gap", "method": {"name": "HSE06, without phonons or spin–orbit coupling, but for the values that name the coupling", "program": "dft", "known_error": "In our tests HSE06 closed several narrow gaps, of up to 0.3 eV, and an optical one of 0.75 eV. A zero can also be false where the real crystal has a lower symmetry."}, "structure": {"cell": {"a": 4.741, "c": 8.004}, "sites": [["La", "2a", 0, 0, 0], ["Pd", "2b", "1/3", "2/3", 0.1846], ["Bi", "2b", "1/3", "2/3", 0.7687]], "relaxed_in": "r²SCAN+rVV10", "starting_structure": "a calculated one from the Alexandria database"}, "values": {"band_gap_eV": 0.0, "band_gap_with_spin_orbit_eV": 0.0}, "measured": ["Measured on LaPdBi (F-43m): band gap 0.05 eV (polycrystal, thermal activation of resistivity above room temperature)."], "ground_state": {"method": "r²SCAN+rVV10", "program": "dft", "energy_above_hull_meV_per_atom": 44, "band_gap_eV": 0.0, "band_gap_with_spin_orbit_eV": 0.0, "magnetic_order": "none"}, "notes_on_the_results": {"notes": ["The valence and conduction bands overlap, by at least 0.40 eV.", "When HSE06 is made self-consistent with spin–orbit coupling, any gap is still under 0.05 eV.", "The remaining notes are on the crystal's structure and ground state.", "The crystal lies 44 meV per atom above another structure of this formula, one from the Materials Project in space group F-43m."]}, "run_times": {"this_property": ["HSE06 single point with band energies (6 atoms, 144 k-points, bands at 4 k-points): 34 s on 16 vCPUs (Intel Xeon).", "HSE06+SOC single point with band energies (6 atoms, 144 k-points, bands at 2 k-points): 4.5 min on 16 vCPUs (Intel Xeon).", "Together these used 80 vCPU-minutes."]}}